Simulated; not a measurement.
{"formula": "Rb7Au5O2", "space_group": "Immm", "property": "surface energy and band edges", "of": {"face": "(0 0 1)", "termination": "Au, with 2 Rb at 0.42 Å beneath it as cut"}, "method": {"name": "r²SCAN on a slab, with HSE06 for the band edges that are marked so", "program": "dft", "known_error": "In our tests on ten faces, ionisation energies were on average 0.4 eV off in HSE06 and 0.8 in r²SCAN, and up to 1.1 and 1.7 too low (MgO), and seven faces' affinities 0.3 and 0.4 eV off on average, and up to 0.9 and 1.2; the surface energy is untested."}, "notes": ["The cut breaks 15.1 Rb–Au (3.49 to 3.64 Å) bonds per nm², for the two new faces together.", "The slab is bare and stoichiometric. A learned potential (PET-OMat) chose its cut and starting positions, from which r²SCAN relaxed it, with its middle held. A reconstruction may have been missed.", "The remaining notes are on the crystal's structure and ground state.", "In an intermetallic compound, boride, carbide or silicide of a transition metal, the gap in r²SCAN can be too wide as well as too narrow.", "With spin–orbit coupling a gap in r²SCAN is usually too narrow, so it needn't be nearer the real one than the gap without."], "structure": {"cell": {"a": 5.681, "b": 9.345, "c": 16.535}, "sites": [["Rb", "2a", 0, 0, 0], ["Rb", "4h", 0, 0.2108, 0.5], ["Rb", "8l", 0, 0.278, 0.1669], ["Au", "2d", 0.5, 0, 0.5], ["Au", "4i", 0, 0, 0.3079], ["Au", "4j", 0.5, 0, 0.1523], ["O", "4g", 0, 0.2849, 0]], "relaxed_in": "r²SCAN", "starting_structure": "a measured one from the Crystallography Open Database", "slab": {"atoms": 42, "thickness_A": 24.8, "surface_cell": {"a": 5.68, "b": 9.34, "gamma": 90.0}}}, "values": {"surface_energy_J_per_m2": 0.15, "ionisation_energy_eV": 3.25, "electron_affinity_eV": 2.41, "ionisation_energy_hse06_eV": 3.93, "electron_affinity_hse06_eV": 2.33, "gap_at_face_eV": 0.83, "tensile_surface_stress_averaged_over_directions_N_per_m": 0.2, "outer_atoms_move_out_from_slab_middle_A": {"Au": -0.22}}, "ground_state": {"method": "r²SCAN", "program": "dft", "energy_above_hull_meV_per_atom": 4, "magnetic_order": "none"}, "notes_on_the_results": {"notes": ["The values leave out spin–orbit coupling, which takes the crystal's gap from 0.83 to 0.71 eV, and can move both band edges."]}, "run_times": {"this_property": ["The learned potential PET-OMat, first guess at the structure, which DFT may not use (14 atoms): 9 s on 4 vCPUs (AMD EPYC).", "The learned potential PET-OMat, screening and relaxations of candidate slabs, 3 runs (at most 128 atoms): from 42 s (1 face) to 6.5 min (16 faces) on 16 vCPUs, summing to 8.7 min.", "r²SCAN relaxation in a fixed cell, 8 runs (cell with vacuum): from 27 s (28 atoms, 9 k-points, 6 steps) to 3.4 min (84 atoms, 6 k-points, 7 steps) on 16 vCPUs, summing to 9.5 min.", "r²SCAN single point, 8 runs: from 41 s (14 atoms, 63 k-points) to 2.1 min (56 atoms, 2 k-points, cell with vacuum) on 4 vCPUs (Intel Xeon), summing to 8.8 min.", "r²SCAN single point, 8 runs (cell with vacuum): from 19 s (42 atoms, 15 k-points) to 57 s (56 atoms, 6 k-points) on 16 vCPUs, summing to 4.6 min.", "r²SCAN single point with band energies, 4 runs (cell with vacuum): from 54 s (42 atoms, 15 k-points, bands at 18 k-points) to 2.8 min (84 atoms, 6 k-points, bands at 12 k-points) on 16 vCPUs (Intel Xeon), summing to 5.9 min.", "r²SCAN single point with band energies (14 atoms, 45 k-points, bands at 1 k-point): 25 s on 4 vCPUs (Intel Xeon).", "HSE06 single point with band energies (14 atoms, 45 k-points, bands at 5 k-points): 42 s on 16 vCPUs (Intel Xeon).", "HSE06 single point, 4 runs (cell with vacuum): from 49 s (28 atoms, 6 k-points) to 2.2 min (56 atoms, 2 k-points) on 16 vCPUs (Intel Xeon), summing to 5.3 min.", "Together these used 9.9 vCPU-hours.", "These runs were for 4 cuts of its faces together."]}}